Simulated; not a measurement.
{"material": "amorphous Si₀.₈Ti₀.₂O₁.₂₂N₀.₅₂ on 4H-SiC", "family": "amorphous insulators on GaN and silicon carbide", "design": {"channel": "4H-SiC", "host": "Si", "guest": "Ti", "share": 0.2, "nitrogen": 0.3}, "what": "one periodic stack of amorphous Si₀.₈Ti₀.₂O₁.₂₂N₀.₅₂ and 4H-SiC(0001), with two interfaces", "formula": "Ti8C120H24N24O56Si152", "method": "Quenched from the melt with the learned potential PET-MAD, and partly relaxed in r²SCAN with the channel's inner planes held. The barriers use this stack's line-up, HSE06 edges for the channel, and dielectric-dependent PBE0 edges for the vibrating glass. The channel is two mirrored halves, whose backs are capped with hydrogen and face each other across a gap.", "check_against_measurements": {"summary": "Barriers for holes were compared with 18 photoemission values from three groups, mostly of simple oxides on GaN. A change of insulator within one group's values was 0.63 eV off, against 1.03 eV for predicting no change, but among the metal oxides alone it was hardly better than predicting no change. Barriers for electrons failed the same check (1.6 eV off, no better than no change), and oxynitrides, the interface's own dipole and the other properties are unchecked.", "properties": {"barrier for holes": {"bar": "missed, with an error in a change of 0.63 eV, where 0.5 was allowed and predicting no change gives 1.03", "least_change_taken_as_resolved": "0.65 eV"}}, "failed": {"barrier for electrons": "an error in a change of 1.63 eV, against a bar of 0.50 and 1.60 for predicting no change"}}, "known_limit": "Against 12 measured cases on GaN and SiC, ten of this method's conduction edges were within about 0.8 eV, as often high as low. MgO's was about 3 eV too low, and that of an oxide of Al and Ti 1.5 eV too high. So a change in the barrier for electrons between insulators was no better than predicting none.", "caveats": ["By our own rule, a cell is partly crystallised if its cations' strongest Bragg peak is over half a perfect crystal's. Glassy ones have 0.15 to 0.4 of it, and some lie between.", "The hybrid's gaps of these glasses can miss those of real films by about 2 eV either way. Silica's is 9.9 eV against a measured 8.9 (Afanas'ev and Stesmans, 2000), and MgO's barriers on GaN are 2.3 eV for holes and 0.1 for electrons, against a measured 1.2 and 2.8 (Supardan and colleagues, 2019)."], "against_photoemission": "This very pair wasn't compared. In the check's SiO₂ on 4H-SiC, the insulator's conduction edge over the channel's valence edge is 0.13 eV above one group's measured value, and the barrier for holes is 0.88 eV above one group's measured value. Nitrogen moves the valence edge, and this design may miss by another amount.", "quench_ps": 13.8, "partly_crystallised": false, "strongest_bragg_peak_of_the_cations": 0.257, "barriers_ev": {"electrons": 0.547, "holes": 1.746}, "r2scan_gap_at_one_k_point_ev": 1.107, "largest_force_left_ev_angstrom": 0.068, "structure_from_learned_potential": {"lattice_angstrom": [[9.228, 5.328, 0.0], [-9.228, 5.328, 0.0], [0.0, 0.0, 45.065]], "sites_fractional": [["Si", 0.004, 0.5078, 0.6067], ["Si", 0.1671, 0.8382, 0.6053], ["Si", 0.9969, 0.9996, 0.6071], ["Si", 0.155, 0.3241, 0.6133], ["Si", 0.3318, 0.6691, 0.6075], ["Si", 0.3276, 0.1706, 0.6105], ["Si", 0.4996, 0.4991, 0.6101], ["Si", 0.667, 0.8356, 0.6091], ["Si", 0.5097, 0.0042, 0.6094], ["Si", 0.6634, 0.3371, 0.6098], ["Si", 0.8326, 0.6697, 0.607], ["Si", 0.8341, 0.1773, 0.6054], ["C", 0.1687, 0.6714, 0.5918], ["C", 0.3389, 0.0069, 0.5962], ["C", 0.1627, 0.1669, 0.5949], ["C", 0.3289, 0.4961, 0.5979], ["C", 0.5011, 0.8345, 0.5947], ["C", 0.4972, 0.3339, 0.5951], ["C", 0.6638, 0.6676, 0.5946], ["C", 0.8313, 0.0042, 0.594], ["C", 0.6654, 0.1731, 0.5938], ["C", 0.8318, 0.5012, 0.5951], ["C", 0.9986, 0.8349, 0.5927], ["C", 0.0044, 0.34, 0.5939], ["Si", 0.1671, 0.6672, 0.5512], ["Si", 0.3352, 0.0022, 0.553], ["Si", 0.1661, 0.1674, 0.5529], ["Si", 0.3319, 0.4981, 0.5537], ["Si", 0.5004, 0.8336, 0.5525], ["Si", 0.4993, 0.3331, 0.5529], ["Si", 0.6655, 0.6666, 0.5525], ["Si", 0.8328, 0.0004, 0.5522], ["Si", 0.6657, 0.168, 0.5521], ["Si", 0.8326, 0.4998, 0.5525], ["Si", 0.9995, 0.8335, 0.5515], ["Si", 0.0021, 0.3348, 0.5522], ["C", 0.1667, 0.5, 0.5384], ["C", 0.3333, 0.8333, 0.5384], ["C", 0.1667, 1.0, 0.5384], ["C", 0.3333, 0.3333, 0.5384], ["C", 0.5, 0.6667, 0.5384], ["C", 0.5, 0.1667, 0.5384], ["C", 0.6667, 0.5, 0.5384], ["C", 0.8333, 0.8333, 0.5384], ["C", 0.6667, 1.0, 0.5384], ["C", 0.8333, 0.3333, 0.5384], ["C", 0.0, 0.6667, 0.5384], ["C", 0.0, 0.1667, 0.5384], ["Si", 0.1667, 0.5, 0.4964], ["Si", 0.3333, 0.8333, 0.4964], ["Si", 0.1667, 1.0, 0.4964], ["Si", 0.3333, 0.3333, 0.4964], ["Si", 0.5, 0.6667, 0.4964], ["Si", 0.5, 0.1667, 0.4964], ["Si", 0.6667, 0.5, 0.4964], ["Si", 0.8333, 0.8333, 0.4964], ["Si", 0.6667, 1.0, 0.4964], ["Si", 0.8333, 0.3333, 0.4964], ["Si", 0.0, 0.6667, 0.4964], ["Si", 0.0, 0.1667, 0.4964], ["C", 0.1667, 0.6667, 0.4824], ["C", 0.3333, 0.0, 0.4824], ["C", 0.1667, 0.1667, 0.4824], ["C", 0.3333, 0.5, 0.4824], ["C", 0.5, 0.8333, 0.4824], ["C", 0.5, 0.3333, 0.4824], ["C", 0.6667, 0.6667, 0.4824], ["C", 0.8333, 0.0, 0.4824], ["C", 0.6667, 0.1667, 0.4824], ["C", 0.8333, 0.5, 0.4824], ["C", 0.0, 0.8333, 0.4824], ["C", 0.0, 0.3333, 0.4824], ["Si", 0.1667, 0.6667, 0.4405], ["Si", 0.3333, 0.0, 0.4405], ["Si", 0.1667, 0.1667, 0.4405], ["Si", 0.3333, 0.5, 0.4405], ["Si", 0.5, 0.8333, 0.4405], ["Si", 0.5, 0.3333, 0.4405], ["Si", 0.6667, 0.6667, 0.4405], ["Si", 0.8333, 0.0, 0.4405], ["Si", 0.6667, 0.1667, 0.4405], ["Si", 0.8333, 0.5, 0.4405], ["Si", 0.0, 0.8333, 0.4405], ["Si", 0.0, 0.3333, 0.4405], ["C", 1.0, 0.5, 0.4266], ["C", 0.1667, 0.8333, 0.4266], ["C", 0.0, 0.0, 0.4266], ["C", 0.1667, 0.3333, 0.4266], ["C", 0.3333, 0.6667, 0.4266], ["C", 0.3333, 0.1667, 0.4266], ["C", 0.5, 0.5, 0.4266], ["C", 0.6667, 0.8333, 0.4266], ["C", 0.5, 1.0, 0.4266], ["C", 0.6667, 0.3333, 0.4266], ["C", 0.8333, 0.6667, 0.4266], ["C", 0.8333, 0.1667, 0.4266], ["Si", 1.0, 0.5, 0.3846], ["Si", 0.1667, 0.8333, 0.3846], ["Si", 0.0, 0.0, 0.3846], ["Si", 0.1667, 0.3333, 0.3846], ["Si", 0.3333, 0.6667, 0.3846], ["Si", 0.3333, 0.1667, 0.3846], ["Si", 0.5, 0.5, 0.3846], ["Si", 0.6667, 0.8333, 0.3846], ["Si", 0.5, 1.0, 0.3846], ["Si", 0.6667, 0.3333, 0.3846], ["Si", 0.8333, 0.6667, 0.3846], ["Si", 0.8333, 0.1667, 0.3846], ["C", 0.1667, 0.6667, 0.3706], ["C", 0.3333, 0.0, 0.3706], ["C", 0.1667, 0.1667, 0.3706], ["C", 0.3333, 0.5, 0.3706], ["C", 0.5, 0.8333, 0.3706], ["C", 0.5, 0.3333, 0.3706], ["C", 0.6667, 0.6667, 0.3706], ["C", 0.8333, 0.0, 0.3706], ["C", 0.6667, 0.1667, 0.3706], ["C", 0.8333, 0.5, 0.3706], ["C", 0.0, 0.8333, 0.3706], ["C", 0.0, 0.3333, 0.3706], ["H", 0.1667, 0.6667, 0.3469], ["H", 0.3333, 0.0, 0.3469], ["H", 0.1667, 0.1667, 0.3469], ["H", 0.3333, 0.5, 0.3469], ["H", 0.5, 0.8333, 0.3469], ["H", 0.5, 0.3333, 0.3469], ["H", 0.6667, 0.6667, 0.3469], ["H", 0.8333, 0.0, 0.3469], ["H", 0.6667, 0.1667, 0.3469], ["H", 0.8333, 0.5, 0.3469], ["H", 0.0, 0.8333, 0.3469], ["H", 0.0, 0.3333, 0.3469], ["Si", 0.0067, 0.5053, 0.9993], ["Si", 0.1703, 0.8351, 0.0018], ["Si", 0.0054, 0.0035, 0.9992], ["Si", 0.1735, 0.3434, 0.9987], ["Si", 0.3386, 0.6745, 0.0017], ["Si", 0.33, 0.1661, 0.9972], ["Si", 0.5028, 0.4998, 0.0005], ["Si", 0.6681, 0.8334, 0.001], ["Si", 0.502, 0.0026, 0.0032], ["Si", 0.6769, 0.3382, 0.9994], ["Si", 0.8359, 0.6714, 0.0], ["Si", 0.8369, 0.1667, 0.0], ["C", 0.1693, 0.6692, 0.0155], ["C", 0.334, 0.0052, 0.0146], ["C", 0.1682, 0.1716, 0.0124], ["C", 0.3383, 0.5053, 0.0144], ["C", 0.5053, 0.8369, 0.0155], ["C", 0.5021, 0.3305, 0.0122], ["C", 0.668, 0.6666, 0.0141], ["C", 0.8379, 0.0003, 0.0135], ["C", 0.6716, 0.1697, 0.0139], ["C", 0.8396, 0.5063, 0.0135], ["C", 0.0034, 0.8375, 0.0135], ["C", 0.0035, 0.3358, 0.0131], ["Si", 0.1666, 0.6667, 0.0565], ["Si", 0.3332, 0.0018, 0.0562], ["Si", 0.1668, 0.1676, 0.0553], ["Si", 0.3339, 0.5008, 0.056], ["Si", 0.5007, 0.8333, 0.0567], ["Si", 0.4999, 0.3319, 0.0551], ["Si", 0.6665, 0.6662, 0.056], ["Si", 0.8346, 0.0002, 0.0558], ["Si", 0.6678, 0.1677, 0.056], ["Si", 0.8346, 0.5014, 0.0556], ["Si", 0.0004, 0.8341, 0.0559], ["Si", 0.001, 0.3339, 0.0554], ["C", 0.1667, 0.5, 0.0697], ["C", 0.3333, 0.8333, 0.0697], ["C", 0.1667, 1.0, 0.0697], ["C", 0.3333, 0.3333, 0.0697], ["C", 0.5, 0.6667, 0.0697], ["C", 0.5, 0.1667, 0.0697], ["C", 0.6667, 0.5, 0.0697], ["C", 0.8333, 0.8333, 0.0697], ["C", 0.6667, 1.0, 0.0697], ["C", 0.8333, 0.3333, 0.0697], ["C", 0.0, 0.6667, 0.0697], ["C", 0.0, 0.1667, 0.0697], ["Si", 0.1667, 0.5, 0.1117], ["Si", 0.3333, 0.8333, 0.1117], ["Si", 0.1667, 1.0, 0.1117], ["Si", 0.3333, 0.3333, 0.1117], ["Si", 0.5, 0.6667, 0.1117], ["Si", 0.5, 0.1667, 0.1117], ["Si", 0.6667, 0.5, 0.1117], ["Si", 0.8333, 0.8333, 0.1117], ["Si", 0.6667, 1.0, 0.1117], ["Si", 0.8333, 0.3333, 0.1117], ["Si", 0.0, 0.6667, 0.1117], ["Si", 0.0, 0.1667, 0.1117], ["C", 0.1667, 0.6667, 0.1257], ["C", 0.3333, 0.0, 0.1257], ["C", 0.1667, 0.1667, 0.1257], ["C", 0.3333, 0.5, 0.1257], ["C", 0.5, 0.8333, 0.1257], ["C", 0.5, 0.3333, 0.1257], ["C", 0.6667, 0.6667, 0.1257], ["C", 0.8333, 0.0, 0.1257], ["C", 0.6667, 0.1667, 0.1257], ["C", 0.8333, 0.5, 0.1257], ["C", 0.0, 0.8333, 0.1257], ["C", 0.0, 0.3333, 0.1257], ["Si", 0.1667, 0.6667, 0.1676], ["Si", 0.3333, 0.0, 0.1676], ["Si", 0.1667, 0.1667, 0.1676], ["Si", 0.3333, 0.5, 0.1676], ["Si", 0.5, 0.8333, 0.1676], ["Si", 0.5, 0.3333, 0.1676], ["Si", 0.6667, 0.6667, 0.1676], ["Si", 0.8333, 0.0, 0.1676], ["Si", 0.6667, 0.1667, 0.1676], ["Si", 0.8333, 0.5, 0.1676], ["Si", 0.0, 0.8333, 0.1676], ["Si", 0.0, 0.3333, 0.1676], ["C", 1.0, 0.5, 0.1815], ["C", 0.1667, 0.8333, 0.1815], ["C", 0.0, 0.0, 0.1815], ["C", 0.1667, 0.3333, 0.1815], ["C", 0.3333, 0.6667, 0.1815], ["C", 0.3333, 0.1667, 0.1815], ["C", 0.5, 0.5, 0.1815], ["C", 0.6667, 0.8333, 0.1815], ["C", 0.5, 1.0, 0.1815], ["C", 0.6667, 0.3333, 0.1815], ["C", 0.8333, 0.6667, 0.1815], ["C", 0.8333, 0.1667, 0.1815], ["Si", 1.0, 0.5, 0.2235], ["Si", 0.1667, 0.8333, 0.2235], ["Si", 0.0, 0.0, 0.2235], ["Si", 0.1667, 0.3333, 0.2235], ["Si", 0.3333, 0.6667, 0.2235], ["Si", 0.3333, 0.1667, 0.2235], ["Si", 0.5, 0.5, 0.2235], ["Si", 0.6667, 0.8333, 0.2235], ["Si", 0.5, 1.0, 0.2235], ["Si", 0.6667, 0.3333, 0.2235], ["Si", 0.8333, 0.6667, 0.2235], ["Si", 0.8333, 0.1667, 0.2235], ["C", 0.1667, 0.6667, 0.2375], ["C", 0.3333, 0.0, 0.2375], ["C", 0.1667, 0.1667, 0.2375], ["C", 0.3333, 0.5, 0.2375], ["C", 0.5, 0.8333, 0.2375], ["C", 0.5, 0.3333, 0.2375], ["C", 0.6667, 0.6667, 0.2375], ["C", 0.8333, 0.0, 0.2375], ["C", 0.6667, 0.1667, 0.2375], ["C", 0.8333, 0.5, 0.2375], ["C", 0.0, 0.8333, 0.2375], ["C", 0.0, 0.3333, 0.2375], ["H", 0.1667, 0.6667, 0.2612], ["H", 0.3333, 0.0, 0.2612], ["H", 0.1667, 0.1667, 0.2612], ["H", 0.3333, 0.5, 0.2612], ["H", 0.5, 0.8333, 0.2612], ["H", 0.5, 0.3333, 0.2612], ["H", 0.6667, 0.6667, 0.2612], ["H", 0.8333, 0.0, 0.2612], ["H", 0.6667, 0.1667, 0.2612], ["H", 0.8333, 0.5, 0.2612], ["H", 0.0, 0.8333, 0.2612], ["H", 0.0, 0.3333, 0.2612], ["O", 0.1186, 0.9291, 0.9114], ["O", 0.5238, 0.892, 0.6932], ["O", 0.7042, 0.6963, 0.8426], ["Si", 0.1648, 0.7199, 0.7227], ["Si", 0.535, 0.5712, 0.8485], ["Si", 0.1483, 0.0603, 0.9342], ["N", 0.9352, 0.2597, 0.827], ["N", 0.5308, 0.3988, 0.7583], ["Si", 0.618, 0.3739, 0.7879], ["O", 0.0287, 0.5396, 0.6426], ["N", 0.2227, 0.7001, 0.8648], ["O", 0.4681, 0.2812, 0.8097], ["Si", 0.3188, 0.5421, 0.7335], ["Si", 0.1233, 0.3732, 0.8312], ["N", 0.1874, 0.3981, 0.8682], ["N", 0.3283, 0.6894, 0.9635], ["O", 0.5553, 0.0092, 0.6446], ["Si", 0.0909, 0.9425, 0.8094], ["O", 0.4561, 0.6357, 0.8712], ["N", 0.2999, 0.1736, 0.9578], ["O", 0.4636, 0.5398, 0.8164], ["O", 0.1233, 0.17, 0.912], ["O", 0.5094, 0.487, 0.6467], ["N", 0.4708, 0.168, 0.8864], ["Si", 0.5758, 0.411, 0.6687], ["O", 0.9457, 0.9723, 0.7392], ["O", 0.2328, 0.5661, 0.914], ["Si", 0.2985, 0.9079, 0.7742], ["Si", 0.2358, 0.2853, 0.887], ["Si", 0.0228, 0.3765, 0.7198], ["O", 0.6555, 0.3501, 0.6469], ["O", 0.9789, 0.9732, 0.643], ["O", 0.4514, 0.2821, 0.6926], ["Ti", 0.6964, 0.8768, 0.8831], ["N", 0.0261, 0.5063, 0.9612], ["O", 0.8353, 0.1503, 0.9643], ["Si", 0.9471, 0.2406, 0.6679], ["Si", 0.171, 0.6874, 0.6541], ["Si", 0.7938, 0.1433, 0.9295], ["N", 0.7091, 0.278, 0.7842], ["O", 0.7164, 0.3529, 0.964], ["O", 0.8267, 0.6854, 0.6432], ["Si", 0.2753, 0.5791, 0.8793], ["Ti", 0.8148, 0.8284, 0.9415], ["Si", 0.1901, 0.5278, 0.9486], ["N", 0.3902, 0.3703, 0.91], ["N", 0.7555, 0.7397, 0.9052], ["N", 0.3541, 0.4318, 0.7119], ["O", 0.6331, 0.1188, 0.9255], ["O", 0.05, 0.7802, 0.7279], ["N", 0.5494, 0.9303, 0.8827], ["O", 0.1504, 0.0511, 0.6998], ["O", 0.9668, 0.7684, 0.8088], ["Ti", 0.2377, 0.2336, 0.6815], ["Ti", 0.8537, 0.4377, 0.9345], ["O", 0.231, 0.773, 0.7976], ["O", 0.3523, 0.9048, 0.9184], ["Si", 0.5818, 0.9698, 0.8455], ["N", 0.8122, 0.0766, 0.6867], ["N", 0.001, 0.0271, 0.815], ["O", 0.0699, 0.249, 0.7109], ["O", 0.3055, 0.4802, 0.7668], ["Ti", 0.8824, 0.0947, 0.7256], ["Ti", 0.0979, 0.7682, 0.8849], ["N", 0.6876, 0.8454, 0.6482], ["Si", 0.8312, 0.661, 0.8292], ["Ti", 0.3677, 0.3926, 0.7907], ["Si", 0.5025, 0.4144, 0.7209], ["Si", 0.0145, 0.9067, 0.7151], ["O", 0.3094, 0.1851, 0.6462], ["O", 0.8363, 0.2102, 0.6405], ["O", 0.9016, 0.2645, 0.7436], ["O", 0.4528, 0.8284, 0.8274], ["O", 0.0093, 0.9934, 0.9602], ["Si", 0.5014, 0.0387, 0.9022], ["Ti", 0.3934, 0.1518, 0.8444], ["O", 0.8059, 0.0073, 0.9151], ["O", 0.5428, 0.434, 0.8623], ["O", 0.1927, 0.9761, 0.7789], ["O", 0.4806, 0.9801, 0.9678], ["O", 0.8788, 0.8254, 0.6922], ["Si", 0.8812, 0.0709, 0.8209], ["N", 0.2068, 0.38, 0.9601], ["N", 0.1166, 0.2844, 0.6522], ["O", 0.1909, 0.8451, 0.9655], ["O", 0.3144, 0.6815, 0.6435], ["O", 0.1936, 0.5414, 0.82], ["O", 0.2241, 0.9739, 0.8354], ["O", 0.4586, 0.7076, 0.7352], ["O", 0.4651, 0.0253, 0.7827], ["Si", 0.2755, 0.7159, 0.8268], ["O", 0.4936, 0.479, 0.9643], ["O", 0.9506, 0.3733, 0.688], ["N", 0.3204, 0.854, 0.7395], ["O", 0.2728, 0.2078, 0.8603], ["O", 0.835, 0.6924, 0.9638], ["Si", 0.481, 0.8653, 0.7273], ["O", 0.7463, 0.0723, 0.7948], ["Si", 0.764, 0.2274, 0.8167], ["Si", 0.6328, 0.0979, 0.7729], ["Si", 0.3495, 0.3541, 0.9469], ["O", 0.9691, 0.6412, 0.9141], ["O", 0.6751, 0.829, 0.9645], ["Si", 0.5325, 0.3511, 0.8944], ["O", 0.1886, 0.7228, 0.6881], ["O", 0.6491, 0.5115, 0.6988], ["O", 0.1632, 0.8256, 0.6413], ["O", 0.6289, 0.0061, 0.7432], ["O", 0.8933, 0.3066, 0.9167], ["O", 0.2009, 0.3036, 0.8116], ["N", 0.1534, 0.5476, 0.7303], ["Si", 0.6475, 0.9632, 0.6674], ["Si", 0.3376, 0.8497, 0.9522], ["N", 0.7048, 0.4498, 0.9076], ["Si", 0.8163, 0.6214, 0.8959], ["Si", 0.8403, 0.832, 0.6582], ["N", 0.7473, 0.9703, 0.8465], ["N", 0.6103, 0.1376, 0.8375], ["O", 0.7362, 0.5118, 0.8096], ["N", 0.916, 0.6737, 0.8631]]}, "structure_after_r2scan": {"lattice_angstrom": [[9.228, 5.328, 0.0], [-9.228, 5.328, 0.0], [0.0, 0.0, 45.065]], "sites_fractional": [["Si", 0.0026, 0.5039, 0.6065], ["Si", 0.1663, 0.8349, 0.6056], ["Si", 0.996, 0.9963, 0.6069], ["Si", 0.1542, 0.3212, 0.613], ["Si", 0.3315, 0.6663, 0.6071], ["Si", 0.3268, 0.1678, 0.6101], ["Si", 0.4995, 0.4964, 0.6099], ["Si", 0.6665, 0.8325, 0.6086], ["Si", 0.5087, 0.0007, 0.6093], ["Si", 0.6627, 0.3338, 0.6094], ["Si", 0.8323, 0.6667, 0.6067], ["Si", 0.8332, 0.1738, 0.6054], ["C", 0.1678, 0.6685, 0.5918], ["C", 0.3379, 0.0039, 0.5964], ["C", 0.1618, 0.1641, 0.5948], ["C", 0.329, 0.494, 0.5978], ["C", 0.5004, 0.8316, 0.5944], ["C", 0.4966, 0.3313, 0.5948], ["C", 0.6634, 0.6647, 0.5943], ["C", 0.8311, 0.0019, 0.5939], ["C", 0.6645, 0.1698, 0.5938], ["C", 0.8313, 0.4986, 0.5949], ["C", 0.9988, 0.8324, 0.5926], ["C", 0.0032, 0.3369, 0.5938], ["Si", 0.1669, 0.6668, 0.5512], ["Si", 0.3351, 0.0016, 0.5531], ["Si", 0.1658, 0.1668, 0.5528], ["Si", 0.3318, 0.4976, 0.5537], ["Si", 0.5003, 0.8331, 0.5524], ["Si", 0.4992, 0.3326, 0.5528], ["Si", 0.6653, 0.6661, 0.5524], ["Si", 0.8328, 0.0002, 0.5522], ["Si", 0.6655, 0.1675, 0.5522], ["Si", 0.8325, 0.4993, 0.5525], ["Si", 0.9997, 0.8331, 0.5515], ["Si", 0.002, 0.3343, 0.5522], ["C", 0.1667, 0.5, 0.5384], ["C", 0.3333, 0.8333, 0.5384], ["C", 0.1667, 1.0, 0.5384], ["C", 0.3333, 0.3333, 0.5384], ["C", 0.5, 0.6667, 0.5384], ["C", 0.5, 0.1667, 0.5384], ["C", 0.6667, 0.5, 0.5384], ["C", 0.8333, 0.8333, 0.5384], ["C", 0.6667, 1.0, 0.5384], ["C", 0.8333, 0.3333, 0.5384], ["C", 0.0, 0.6667, 0.5384], ["C", 0.0, 0.1667, 0.5384], ["Si", 0.1667, 0.5, 0.4964], ["Si", 0.3333, 0.8333, 0.4964], ["Si", 0.1667, 1.0, 0.4964], ["Si", 0.3333, 0.3333, 0.4964], ["Si", 0.5, 0.6667, 0.4964], ["Si", 0.5, 0.1667, 0.4964], ["Si", 0.6667, 0.5, 0.4964], ["Si", 0.8333, 0.8333, 0.4964], ["Si", 0.6667, 1.0, 0.4964], ["Si", 0.8333, 0.3333, 0.4964], ["Si", 0.0, 0.6667, 0.4964], ["Si", 0.0, 0.1667, 0.4964], ["C", 0.1667, 0.6667, 0.4824], ["C", 0.3333, 0.0, 0.4824], ["C", 0.1667, 0.1667, 0.4824], ["C", 0.3333, 0.5, 0.4824], ["C", 0.5, 0.8333, 0.4824], ["C", 0.5, 0.3333, 0.4824], ["C", 0.6667, 0.6667, 0.4824], ["C", 0.8333, 0.0, 0.4824], ["C", 0.6667, 0.1667, 0.4824], ["C", 0.8333, 0.5, 0.4824], ["C", 0.0, 0.8333, 0.4824], ["C", 0.0, 0.3333, 0.4824], ["Si", 0.1667, 0.6667, 0.4405], ["Si", 0.3333, 0.0, 0.4405], ["Si", 0.1667, 0.1667, 0.4405], ["Si", 0.3333, 0.5, 0.4405], ["Si", 0.5, 0.8333, 0.4405], ["Si", 0.5, 0.3333, 0.4405], ["Si", 0.6667, 0.6667, 0.4405], ["Si", 0.8333, 0.0, 0.4405], ["Si", 0.6667, 0.1667, 0.4405], ["Si", 0.8333, 0.5, 0.4405], ["Si", 0.0, 0.8333, 0.4405], ["Si", 0.0, 0.3333, 0.4405], ["C", 1.0, 0.5, 0.4266], ["C", 0.1667, 0.8333, 0.4266], ["C", 0.0, 0.0, 0.4266], ["C", 0.1667, 0.3333, 0.4266], ["C", 0.3333, 0.6667, 0.4266], ["C", 0.3333, 0.1667, 0.4266], ["C", 0.5, 0.5, 0.4266], ["C", 0.6667, 0.8333, 0.4266], ["C", 0.5, 1.0, 0.4266], ["C", 0.6667, 0.3333, 0.4266], ["C", 0.8333, 0.6667, 0.4266], ["C", 0.8333, 0.1667, 0.4266], ["Si", 1.0, 0.5, 0.3846], ["Si", 0.1667, 0.8333, 0.3846], ["Si", 0.0, 0.0, 0.3846], ["Si", 0.1667, 0.3333, 0.3846], ["Si", 0.3333, 0.6667, 0.3846], ["Si", 0.3333, 0.1667, 0.3846], ["Si", 0.5, 0.5, 0.3846], ["Si", 0.6667, 0.8333, 0.3846], ["Si", 0.5, 1.0, 0.3846], ["Si", 0.6667, 0.3333, 0.3846], ["Si", 0.8333, 0.6667, 0.3846], ["Si", 0.8333, 0.1667, 0.3846], ["C", 0.1667, 0.6667, 0.3706], ["C", 0.3333, 0.0, 0.3706], ["C", 0.1667, 0.1667, 0.3706], ["C", 0.3333, 0.5, 0.3706], ["C", 0.5, 0.8333, 0.3706], ["C", 0.5, 0.3333, 0.3706], ["C", 0.6667, 0.6667, 0.3706], ["C", 0.8333, 0.0, 0.3706], ["C", 0.6667, 0.1667, 0.3706], ["C", 0.8333, 0.5, 0.3706], ["C", 0.0, 0.8333, 0.3706], ["C", 0.0, 0.3333, 0.3706], ["H", 0.1667, 0.6667, 0.3469], ["H", 0.3333, 0.0, 0.3469], ["H", 0.1667, 0.1667, 0.3469], ["H", 0.3333, 0.5, 0.3469], ["H", 0.5, 0.8333, 0.3469], ["H", 0.5, 0.3333, 0.3469], ["H", 0.6667, 0.6667, 0.3469], ["H", 0.8333, 0.0, 0.3469], ["H", 0.6667, 0.1667, 0.3469], ["H", 0.8333, 0.5, 0.3469], ["H", 0.0, 0.8333, 0.3469], ["H", 0.0, 0.3333, 0.3469], ["Si", 0.0034, 0.5014, 0.9989], ["Si", 0.1676, 0.8319, 0.0018], ["Si", 0.0024, 0.9998, 0.9992], ["Si", 0.1702, 0.3391, 0.9986], ["Si", 0.3357, 0.6707, 0.0013], ["Si", 0.3273, 0.1621, 0.9972], ["Si", 0.4999, 0.4962, 0.0002], ["Si", 0.6651, 0.8303, 0.0007], ["Si", 0.4988, 0.999, 0.0028], ["Si", 0.6734, 0.3348, 0.9993], ["Si", 0.8331, 0.6682, 0.0], ["Si", 0.8335, 0.163, 0.9998], ["C", 0.1666, 0.666, 0.0153], ["C", 0.3318, 0.002, 0.0147], ["C", 0.166, 0.1684, 0.0124], ["C", 0.3359, 0.5021, 0.0142], ["C", 0.5027, 0.8339, 0.0152], ["C", 0.4999, 0.328, 0.0122], ["C", 0.6651, 0.6635, 0.0139], ["C", 0.8352, 0.9974, 0.0134], ["C", 0.6686, 0.1663, 0.0137], ["C", 0.8368, 0.5031, 0.0133], ["C", 0.0011, 0.8343, 0.0136], ["C", 0.0003, 0.3322, 0.0129], ["Si", 0.1661, 0.666, 0.0563], ["Si", 0.3329, 0.0013, 0.0561], ["Si", 0.1662, 0.167, 0.0552], ["Si", 0.3337, 0.5006, 0.0559], ["Si", 0.5004, 0.8327, 0.0565], ["Si", 0.4996, 0.3313, 0.0551], ["Si", 0.6658, 0.6656, 0.0559], ["Si", 0.8342, 0.9996, 0.0557], ["Si", 0.6671, 0.1669, 0.0558], ["Si", 0.8343, 0.5009, 0.0555], ["Si", 0.0001, 0.8335, 0.0559], ["Si", 0.0004, 0.3332, 0.0553], ["C", 0.1667, 0.5, 0.0697], ["C", 0.3333, 0.8333, 0.0697], ["C", 0.1667, 1.0, 0.0697], ["C", 0.3333, 0.3333, 0.0697], ["C", 0.5, 0.6667, 0.0697], ["C", 0.5, 0.1667, 0.0697], ["C", 0.6667, 0.5, 0.0697], ["C", 0.8333, 0.8333, 0.0697], ["C", 0.6667, 1.0, 0.0697], ["C", 0.8333, 0.3333, 0.0697], ["C", 0.0, 0.6667, 0.0697], ["C", 0.0, 0.1667, 0.0697], ["Si", 0.1667, 0.5, 0.1117], ["Si", 0.3333, 0.8333, 0.1117], ["Si", 0.1667, 1.0, 0.1117], ["Si", 0.3333, 0.3333, 0.1117], ["Si", 0.5, 0.6667, 0.1117], ["Si", 0.5, 0.1667, 0.1117], ["Si", 0.6667, 0.5, 0.1117], ["Si", 0.8333, 0.8333, 0.1117], ["Si", 0.6667, 1.0, 0.1117], ["Si", 0.8333, 0.3333, 0.1117], ["Si", 0.0, 0.6667, 0.1117], ["Si", 0.0, 0.1667, 0.1117], ["C", 0.1667, 0.6667, 0.1257], ["C", 0.3333, 0.0, 0.1257], ["C", 0.1667, 0.1667, 0.1257], ["C", 0.3333, 0.5, 0.1257], ["C", 0.5, 0.8333, 0.1257], ["C", 0.5, 0.3333, 0.1257], ["C", 0.6667, 0.6667, 0.1257], ["C", 0.8333, 0.0, 0.1257], ["C", 0.6667, 0.1667, 0.1257], ["C", 0.8333, 0.5, 0.1257], ["C", 0.0, 0.8333, 0.1257], ["C", 0.0, 0.3333, 0.1257], ["Si", 0.1667, 0.6667, 0.1676], ["Si", 0.3333, 0.0, 0.1676], ["Si", 0.1667, 0.1667, 0.1676], ["Si", 0.3333, 0.5, 0.1676], ["Si", 0.5, 0.8333, 0.1676], ["Si", 0.5, 0.3333, 0.1676], ["Si", 0.6667, 0.6667, 0.1676], ["Si", 0.8333, 0.0, 0.1676], ["Si", 0.6667, 0.1667, 0.1676], ["Si", 0.8333, 0.5, 0.1676], ["Si", 0.0, 0.8333, 0.1676], ["Si", 0.0, 0.3333, 0.1676], ["C", 1.0, 0.5, 0.1815], ["C", 0.1667, 0.8333, 0.1815], ["C", 0.0, 0.0, 0.1815], ["C", 0.1667, 0.3333, 0.1815], ["C", 0.3333, 0.6667, 0.1815], ["C", 0.3333, 0.1667, 0.1815], ["C", 0.5, 0.5, 0.1815], ["C", 0.6667, 0.8333, 0.1815], ["C", 0.5, 1.0, 0.1815], ["C", 0.6667, 0.3333, 0.1815], ["C", 0.8333, 0.6667, 0.1815], ["C", 0.8333, 0.1667, 0.1815], ["Si", 1.0, 0.5, 0.2235], ["Si", 0.1667, 0.8333, 0.2235], ["Si", 0.0, 0.0, 0.2235], ["Si", 0.1667, 0.3333, 0.2235], ["Si", 0.3333, 0.6667, 0.2235], ["Si", 0.3333, 0.1667, 0.2235], ["Si", 0.5, 0.5, 0.2235], ["Si", 0.6667, 0.8333, 0.2235], ["Si", 0.5, 1.0, 0.2235], ["Si", 0.6667, 0.3333, 0.2235], ["Si", 0.8333, 0.6667, 0.2235], ["Si", 0.8333, 0.1667, 0.2235], ["C", 0.1667, 0.6667, 0.2375], ["C", 0.3333, 0.0, 0.2375], ["C", 0.1667, 0.1667, 0.2375], ["C", 0.3333, 0.5, 0.2375], ["C", 0.5, 0.8333, 0.2375], ["C", 0.5, 0.3333, 0.2375], ["C", 0.6667, 0.6667, 0.2375], ["C", 0.8333, 0.0, 0.2375], ["C", 0.6667, 0.1667, 0.2375], ["C", 0.8333, 0.5, 0.2375], ["C", 0.0, 0.8333, 0.2375], ["C", 0.0, 0.3333, 0.2375], ["H", 0.1667, 0.6667, 0.2612], ["H", 0.3333, 0.0, 0.2612], ["H", 0.1667, 0.1667, 0.2612], ["H", 0.3333, 0.5, 0.2612], ["H", 0.5, 0.8333, 0.2612], ["H", 0.5, 0.3333, 0.2612], ["H", 0.6667, 0.6667, 0.2612], ["H", 0.8333, 0.0, 0.2612], ["H", 0.6667, 0.1667, 0.2612], ["H", 0.8333, 0.5, 0.2612], ["H", 0.0, 0.8333, 0.2612], ["H", 0.0, 0.3333, 0.2612], ["O", 0.1105, 0.9167, 0.9118], ["O", 0.5201, 0.8805, 0.6929], ["O", 0.6965, 0.6803, 0.8423], ["Si", 0.1584, 0.706, 0.7225], ["Si", 0.5262, 0.5575, 0.8482], ["Si", 0.1433, 0.0499, 0.9344], ["N", 0.9261, 0.2444, 0.8266], ["N", 0.5235, 0.3853, 0.7577], ["Si", 0.6106, 0.3597, 0.7873], ["O", 0.0283, 0.5331, 0.6424], ["N", 0.2131, 0.6871, 0.8643], ["O", 0.4594, 0.2672, 0.8089], ["Si", 0.3124, 0.5281, 0.733], ["Si", 0.1138, 0.3585, 0.8311], ["N", 0.1778, 0.3842, 0.868], ["N", 0.3227, 0.683, 0.963], ["O", 0.5545, 0.0031, 0.6444], ["Si", 0.0826, 0.9285, 0.8085], ["O", 0.4454, 0.6203, 0.8708], ["N", 0.2952, 0.1667, 0.9577], ["O", 0.4559, 0.5274, 0.816], ["O", 0.1156, 0.1572, 0.9119], ["O", 0.5091, 0.4824, 0.6465], ["N", 0.4634, 0.1561, 0.886], ["Si", 0.5718, 0.4026, 0.6683], ["O", 0.9419, 0.962, 0.7389], ["O", 0.2229, 0.5556, 0.9135], ["Si", 0.2912, 0.8932, 0.7738], ["Si", 0.2273, 0.2724, 0.887], ["Si", 0.0149, 0.3642, 0.72], ["O", 0.6528, 0.3437, 0.6464], ["O", 0.9766, 0.9679, 0.6428], ["O", 0.4482, 0.2726, 0.692], ["Ti", 0.6896, 0.8669, 0.8833], ["N", 0.021, 0.4994, 0.9608], ["O", 0.8295, 0.144, 0.964], ["Si", 0.9444, 0.2342, 0.668], ["Si", 0.1701, 0.6807, 0.654], ["Si", 0.7866, 0.134, 0.9294], ["N", 0.7, 0.2619, 0.7837], ["O", 0.7096, 0.3465, 0.9637], ["O", 0.8267, 0.6812, 0.6428], ["Si", 0.2664, 0.5657, 0.879], ["Ti", 0.8094, 0.8218, 0.9418], ["Si", 0.1846, 0.5209, 0.9484], ["N", 0.382, 0.3593, 0.9096], ["N", 0.7534, 0.7344, 0.9051], ["N", 0.3473, 0.4183, 0.711], ["O", 0.6257, 0.1088, 0.9253], ["O", 0.0445, 0.768, 0.7269], ["N", 0.5425, 0.9199, 0.8825], ["O", 0.1467, 0.0413, 0.6993], ["O", 0.9578, 0.7543, 0.8082], ["Ti", 0.2329, 0.2253, 0.681], ["Ti", 0.8465, 0.4279, 0.9345], ["O", 0.2229, 0.7574, 0.797], ["O", 0.3452, 0.8937, 0.918], ["Si", 0.5729, 0.9563, 0.8452], ["N", 0.8088, 0.0688, 0.6863], ["N", 0.9916, 0.0129, 0.8134], ["O", 0.0622, 0.2382, 0.7104], ["O", 0.2996, 0.4645, 0.7661], ["Ti", 0.8742, 0.0811, 0.7257], ["Ti", 0.0909, 0.7539, 0.885], ["N", 0.6859, 0.8392, 0.6478], ["Si", 0.8238, 0.6463, 0.8289], ["Ti", 0.359, 0.3778, 0.7908], ["Si", 0.497, 0.4032, 0.7203], ["Si", 0.0117, 0.8974, 0.7147], ["O", 0.3087, 0.1839, 0.6458], ["O", 0.8356, 0.2063, 0.6405], ["O", 0.8938, 0.2502, 0.7435], ["O", 0.4439, 0.8148, 0.8273], ["O", 0.0042, 0.9869, 0.9603], ["Si", 0.4945, 0.0277, 0.9019], ["Ti", 0.3843, 0.1398, 0.844], ["O", 0.7992, 0.9993, 0.9148], ["O", 0.5315, 0.4183, 0.8616], ["O", 0.1833, 0.9594, 0.7779], ["O", 0.474, 0.9742, 0.9675], ["O", 0.8757, 0.8178, 0.6918], ["Si", 0.8714, 0.055, 0.8206], ["N", 0.2022, 0.374, 0.9599], ["N", 0.1142, 0.2794, 0.6521], ["O", 0.1866, 0.841, 0.9654], ["O", 0.3141, 0.6777, 0.643], ["O", 0.1839, 0.5269, 0.8198], ["O", 0.2181, 0.9635, 0.8341], ["O", 0.4525, 0.6937, 0.7345], ["O", 0.4574, 0.011, 0.782], ["Si", 0.2667, 0.7017, 0.8265], ["O", 0.4878, 0.4719, 0.9639], ["O", 0.9446, 0.3649, 0.6883], ["N", 0.3144, 0.8404, 0.7391], ["O", 0.2626, 0.1934, 0.8603], ["O", 0.8312, 0.6878, 0.9637], ["Si", 0.4744, 0.8514, 0.7269], ["O", 0.7384, 0.0565, 0.7947], ["Si", 0.7552, 0.2135, 0.8165], ["Si", 0.625, 0.082, 0.7727], ["Si", 0.3435, 0.3463, 0.9467], ["O", 0.9604, 0.6289, 0.914], ["O", 0.6694, 0.8249, 0.9642], ["Si", 0.5238, 0.3387, 0.8941], ["O", 0.1871, 0.7098, 0.6882], ["O", 0.6441, 0.5022, 0.6986], ["O", 0.162, 0.8192, 0.6416], ["O", 0.6231, 0.9917, 0.7429], ["O", 0.8847, 0.2971, 0.916], ["O", 0.1917, 0.2891, 0.8115], ["N", 0.147, 0.5342, 0.7305], ["Si", 0.644, 0.9544, 0.6672], ["Si", 0.3316, 0.8428, 0.9521], ["N", 0.6971, 0.4399, 0.907], ["Si", 0.8083, 0.6119, 0.8958], ["Si", 0.8383, 0.8262, 0.6578], ["N", 0.7378, 0.9543, 0.8462], ["N", 0.6014, 0.1233, 0.8368], ["O", 0.7295, 0.4965, 0.8092], ["N", 0.9094, 0.6611, 0.863]]}, "definitions": "The barrier for holes is the channel's valence edge less the insulator's, and that for electrons is the insulator's conduction edge less the channel's. By our own rule, the glass's valence edge passes over one filled level for every 20 anions, which in oxides usually puts it 0.2 to 0.7 eV under the highest, and with nitrogen can put it further. Its conduction edge passes over up to as many empty levels that are spread over fewer than ten atoms.", "run_times": ["r²SCAN and HSE06 on the channel's crystal (8 atoms): 8 s on 16 vCPUs (Intel Xeon).", "melt, quench and vibrations of the glass with PET-MAD, 6 runs (123 atoms): 1,747 to 1,955 s each on 4 vCPUs (AMD EPYC).", "r²SCAN relaxation of the glass in the DFT code, 6 runs (123 atoms): 165 to 798 s each on 16 vCPUs (Intel Xeon).", "levels of the glass in the DFT code, once with HSE06 and twice with dielectric-dependent PBE0, 6 runs (123 atoms): 426 to 1,666 s each on 16 vCPUs (Intel Xeon).", "melt and quench of the insulator on the channel with PET-MAD, 10 runs (288 atoms): 859 to 1,303 s each on 16 vCPUs (AMD EPYC, Intel Xeon).", "r²SCAN relaxation of the stack in the DFT code, 10 runs (384 atoms): 230 to 464 s each on 16 vCPUs (Intel Xeon)."]}